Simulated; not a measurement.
{"formula": "TiTa3Cr8", "space_group": "R3m", "property": "relaxed structure and formation energy", "method": {"name": "r²SCAN", "program": "dft", "known_error": "On alloys and other crystals with few anions or none in our tests, it missed measured formation enthalpies by 0.05 eV per atom and volumes by 1.5% on average. Its competing phases and elements may have used any of our builds. Put on one zero, their energies agreed within 0.13 meV per atom in nine of ten, but about one magnetic run in fifty ended in another state."}, "notes": ["A learned potential took the relaxation's first steps, and DFT finished it. No distortion of lower symmetry was looked for, except any that an order of spins or orbitals brings, so the crystal may be unstable against one.", "The values with spin–orbit coupling rest on a further run, with no atom moved. All the others leave it out.", "The hull is built from a list of measured and predicted phases of these elements, in the same method. Most of those were relaxed by a learned potential and then loosely by DFT, which in a few left the potential's cell as it was.", "In our tests the cohesive energies of 22 transition metals missed by 0.4 eV per atom on average, and a compound carries its elements' errors in proportion.", "The states at the Fermi level are averaged over about 0.1 eV.", "A label such as Ta1 counts that element's sites, in the structure's order.", "The formation energy is relative to ω-Ti (lower in r²SCAN than its usual form), bcc Ta and antiferromagnetic bcc Cr.", "Our list of phases has no other structure of this formula, so none was compared.", "r²SCAN puts the magnetic metals Cr, Fe and Co too low in energy beside many of their compounds, so one that has been made can seem unstable, most of all where that element is among its competing phases. In our tests, the formation energies of CoSb, Co₂P, Zr₂Co, HfCo₂, FeGe, FeSi and Cr₃Si lay about 0.1 to 0.2 eV per atom above measured ones, but those of Pt's alloys with Cr or Fe (CrPt₃, FePt, FePt₃ and Fe₃Pt) lay about as far below."], "structure": {"cell": {"a": 4.861, "c": 23.814}, "sites": [["Ti", "3a", 0, 0, 0], ["Ta", "3a", 0, 0, 0.1243], ["Ta", "3a", 0, 0, 0.4998], ["Ta", "3a", 0, 0, 0.6255], ["Cr", "3a", 0, 0, 0.3124], ["Cr", "3a", 0, 0, 0.8124], ["Cr", "9b", 0.1665, 0.8335, 0.8961], ["Cr", "9b", 0.1669, 0.8331, 0.3954]], "relaxed_in": "r²SCAN", "before_relaxation": {"source": "a guess, made by putting other elements into another crystal's structure, and relaxing or resizing it with learned potentials", "space_group": "R3m", "cell": {"a": 4.861, "c": 23.804}, "sites": [["Ti", "3a", 0, 0, 0], ["Ta", "3a", 0, 0, 0.1245], ["Ta", "3a", 0, 0, 0.5], ["Ta", "3a", 0, 0, 0.6255], ["Cr", "3a", 0, 0, 0.3126], ["Cr", "3a", 0, 0, 0.8125], ["Cr", "9b", 0.1665, 0.8335, 0.8962], ["Cr", "9b", 0.1668, 0.8332, 0.3955]]}}, "values": {"formation_energy_eV_per_atom": 0.052, "energy_above_hull_meV_per_atom": 55, "cohesive_energy_eV_per_atom": 4.65, "band_gap_eV": 0.0, "states_at_fermi_level_per_eV_per_atom": 0.64, "unenhanced_sommerfeld_coefficient_mJ_per_K2_per_mol_of_atoms": 1.52, "density_g_per_cm3": 10.29, "volume_Å3_per_atom": 13.54, "magnetic_order": "none", "formation_energy_with_spin_orbit_eV_per_atom": 0.049, "band_gap_with_spin_orbit_eV": 0.0, "states_at_fermi_level_with_spin_orbit_per_eV_per_atom": 0.66, "dimensions_of_bonding": 3, "is_polar": true, "nearest_neighbours_Å": {"Cr–Cr": 2.42, "Ta–Cr": 2.83, "Ti–Cr": 2.84}, "neighbours": {"Ti": "12 Cr (3 at 2.84 and 9 at 2.85 Å) and 4 Ta (1 at 2.96 and 3 at 2.97 Å)", "Ta1": "12 Cr (9 at 2.85 and 3 at 2.87 Å), 1 Ti at 2.96 Å and 3 Ta at 2.98 Å", "Ta2": "12 Cr (3 at 2.85 and 9 at 2.86 Å) and 4 Ta (3 at 2.98 and 1 at 2.99 Å)", "Ta3": "12 Cr (3 at 2.83 and 9 at 2.85 Å), 3 Ti at 2.97 Å and 1 Ta at 2.99 Å", "Cr1": "6 Cr (3 at 2.42 and 3 at 2.43 Å), 3 Ta at 2.85 Å and 3 Ti at 2.85 Å [icosahedron]", "Cr2": "6 Cr (3 at 2.43 and 3 at 2.44 Å) and 6 Ta at 2.85 Å [icosahedron]", "Cr3": "6 Cr (5 at 2.43 and 1 at 2.44 Å), 1 Ti at 2.84 Å and 5 Ta (2 at 2.85, 2 at 2.86 and 1 at 2.87 Å) [icosahedron]", "Cr4": "6 Cr (1 at 2.42 and 5 at 2.43 Å), 4 Ta (1 at 2.83, 2 at 2.85 and 1 at 2.86 Å) and 2 Ti at 2.85 Å [icosahedron]"}, "lowest_mixture_of_other_formulas": [{"formula": "Cr", "share_of_atoms": 0.667}, {"formula": "Ta", "space_group": "P-42_1m", "share_of_atoms": 0.25, "formation_energy_eV_per_atom": -0.01, "lies_below_the_elements_reference": true, "structure_is_from": "the Materials Project"}, {"formula": "Ti", "share_of_atoms": 0.083}], "energy_above_that_mixture_meV_per_atom": 55}, "notes_on_the_results": {"notes": ["The relaxed crystal is itself among the listed phases, one built by analogy with a form of TiTa₃Fe₈.", "No lower state came from starting with parallel or opposed spins."]}, "run_times": {"relaxation_and_ground_state": ["The learned potential PET-OMat, first guess at the structure, which DFT may not use (12 atoms): 9 s on 4 vCPUs (AMD EPYC).", "r²SCAN single point, 20 runs (12 atoms): from 13 s (256 k-points, light settings) to 48 s (256 k-points, spin-polarised, light settings) on 4 vCPUs (AMD EPYC), summing to 11 min.", "r²SCAN single point, 9 runs (spin-polarised, light settings): from 20 s (12 atoms, 256 k-points) to 62 s (24 atoms, 128 k-points) on 16 vCPUs (AMD EPYC), summing to 4.9 min.", "r²SCAN relaxation, 3 runs (12 atoms): from 10 s (256 k-points, 4 steps) to 34 s (242 k-points, spin-polarised, 7 steps) on 16 vCPUs (AMD EPYC), summing to 76 s.", "r²SCAN single point (12 atoms, 256 k-points, spin-polarised, light settings): 7.1 min on 4 vCPUs (AMD EPYC).", "r²SCAN single point with band energies (12 atoms, 256 k-points, bands at 154 k-points): 16 s on 16 vCPUs (AMD EPYC).", "r²SCAN single point with density of states (12 atoms, 108 k-points, 864-point k-mesh for the density of states): 21 s on 4 vCPUs (AMD EPYC).", "r²SCAN+SOC single point with density of states (12 atoms, 108 k-points, 864-point k-mesh for the density of states): 34 s on 16 vCPUs (AMD EPYC).", "Together these used 3.1 vCPU-hours."]}}